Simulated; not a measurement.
{"formula": "Mg2CrTaO6", "space_group": "P2_1/m", "property": "electronic permittivity and Born charges", "method": {"name": "HSE06 perturbation theory, with the ions held, on the structure from r²SCAN+U (U = 1 eV on Cr), in its magnetic order", "program": "dft", "known_error": "In our tests of HSE06 on 15 magnetic insulators, beside four in which it gave no value or didn't finish, the electronic permittivity was typically 6% from the measured one, and no crystal's mean error was much over 10%, except in two compounds of Eu, whose values were 20 and 51% too high."}, "notes": ["The indices and the reflectance, at normal incidence, hold well below the gap and above the vibrations, and the polarisability is by Clausius and Mossotti's relation. A single permittivity is a mean over directions, and the single index and the reflectance follow from the mean electronic permittivity. The principal indices are listed lowest first, and the birefringence is their spread.", "Tensors have x along a and y in the plane of a and b, and a Born tensor is that of the atom at its site's listed position, with a row for each direction of the field. An element's sites are numbered in the structure's order.", "The values leave out spin–orbit coupling.", "The remaining notes are on the crystal's structure and ground state.", "In our tests on oxides, the gap in r²SCAN with a U missed measured ones by 0.5 eV on average, and was about as often too wide as too narrow.", "r²SCAN+U can choose the wrong magnetic order, or give one to a crystal that really has none."], "caution": "Some of these results are doubtful; see the notes after them.", "values": {"electronic_permittivity": 4.32, "refractive_index": 2.08, "principal_refractive_indices": [2.07, 2.074, 2.095], "birefringence": 0.025, "reflectance_below_the_gap": 0.123, "electronic_polarisability_Å3_per_formula_unit": 12.8, "electronic_permittivity_tensor": [[4.3, 0, -0.04], [0, 4.3, 0], [-0.04, 0, 4.37]], "born_charges_e": [{"site": "Mg1", "mean": 2.19, "tensor": [[2.39, 0, 0.15], [0, 2.28, 0], [0.17, 0, 1.91]]}, {"site": "Mg2", "mean": 2.22, "tensor": [[1.95, 0, 0.02], [0, 2.25, 0], [-0.25, 0, 2.47]]}, {"site": "Cr", "mean": 3.62, "tensor": [[3.63, 0.41, -0.43], [-0.51, 3.44, 0.39], [0.35, 0.18, 3.77]]}, {"site": "Ta", "mean": 6.7, "tensor": [[6.65, -1.03, 0.52], [0.48, 6.61, 0.35], [-0.61, -0.12, 6.82]]}, {"site": "O1", "mean": -2.63, "tensor": [[-1.79, 0, -0.08], [0, -4.57, 0], [0.12, 0, -1.53]]}, {"site": "O2", "mean": -2.16, "tensor": [[-1.69, 0, 0.06], [0, -3.24, 0], [-0.11, 0, -1.56]]}, {"site": "O3", "mean": -2.47, "tensor": [[-3.04, 0.19, 1.09], [0.18, -1.7, -0.03], [1.31, -0.02, -2.68]]}, {"site": "O4", "mean": -2.5, "tensor": [[-2.54, 0.1, -1.21], [0.03, -1.69, 0.23], [-1.14, 0.29, -3.26]]}]}, "structure": {"cell": {"a": 5.109, "b": 7.505, "c": 5.321, "beta": 90.26}, "sites": [["Mg", "2e", 0.0126, 0.25, 0.4315], ["Mg", "2e", 0.4978, 0.25, 0.9592], ["Cr", "2a", 0, 0, 0], ["Ta", "2d", 0.5, 0, 0.5], ["O", "2e", 0.6313, 0.25, 0.5623], ["O", "2e", 0.8724, 0.25, 0.069], ["O", "4f", 0.1825, 0.067, 0.6822], ["O", "4f", 0.3227, 0.0675, 0.1876]], "relaxed_in": "r²SCAN+U (U = 1 eV on Cr)", "starting_structure": "a calculated one from the Alexandria database"}, "ground_state": {"method": "r²SCAN+U", "program": "dft", "energy_above_hull_meV_per_atom": 101, "magnetic_order": "antiferromagnetic"}, "notes_on_the_results": {"notes": ["The structure's stability wasn't tested in HSE06. In r²SCAN+U a vibration at Γ is imaginary, at 73i cm⁻¹."]}, "run_times": {"this_property": ["HSE06 single point (40 atoms, 12 k-points, spin-polarised): 1.9 min on 16 vCPUs (Intel Xeon).", "HSE06 DFPT permittivity and Born charges with their ground state (40 atoms, 12 k-points, spin-polarised): 26 min on 32 vCPUs (Intel Xeon).", "Together these used 15 vCPU-hours."]}}